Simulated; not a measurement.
{"formula": "Tl2Hg3Te4", "space_group": "C2/c", "property": "the band gap in LAK, TASK, mTASK or HLE17, semilocal stand-ins for a hybrid", "method": {"name": "a meta-GGA made for gaps, starting from the crystal as relaxed in r²SCAN+rVV10", "program": "VASP 6.6.1", "settings": {"functional": "TASK"}, "run_in": "TASK", "in_general": "Each meta-GGA is self-consistent on the ground state's structure and magnetic order, without spin–orbit coupling. Against measured gaps, our mean signed errors for s–p semiconductors and for insulators over 4.5 eV were: TASK +0.1 and −0.5 eV, mTASK +0.4 and +0.5, LAK −0.2 and −2.4, HLE17 −0.3 and −1.7, and r²SCAN −0.6 and −2.5. All were low for oxides with empty d shells, and TASK averaged −0.7 in oxides and fluorides. VASP gives the levels, and our own scripts find the band edges. Any check in GPAW calls Libxc through a wrapper of our own for LAK and HLE17, and makes some of its PAW files afresh.", "caveats": ["With Tl, Pb or Bi, TASK's gaps lay 0.9 eV over the measured ones on average in our 15 tests, partly for want of spin–orbit coupling."]}, "notes": ["With Tl, Pb or Bi, TASK's gaps lay 0.9 eV over the measured ones on average in our 15 tests, partly for want of spin–orbit coupling."], "structure": {"cell": {"a": 12.718, "b": 7.432, "c": 13.809, "beta": 117.38}, "sites": [["Tl", "8f", 0.1561, 0.0887, 0.0424], ["Hg", "4e", 0, 0.1399, 0.25], ["Hg", "8f", 0.0571, 0.3749, 0.6521], ["Te", "8f", 0.1064, 0.3658, 0.4368], ["Te", "8f", 0.1872, 0.0964, 0.7698]], "relaxed_in": "r²SCAN+rVV10", "starting_structure": "a measured one from the Crystallography Open Database"}, "values": {"band_gap_in_TASK_in_eV": 1.33, "excess_of_the_least_direct_gap_over_the_band_gap_in_TASK_in_eV": 0}, "notes_on_the_results": {"notes": ["Band gap in TASK, by VASP, on the structure that r²SCAN+rVV10 gave: 1.33 eV, direct, at Γ.", "Band gap in r²SCAN+rVV10 itself, by our DFT code in the ground state: 0.96 eV, direct, at Γ."]}, "run_times": {"this_calculation": ["VASP, TASK ground state and band-edge search (18 atoms, 48 k-points): 26 min on 16 vCPUs (Intel Xeon)."]}}